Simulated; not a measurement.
{"formula": "Tl3PbZn2F9", "space_group": "P-3m1", "property": "band gap", "method": {"name": "HSE06, without phonons or spin–orbit coupling, but for the values that name the coupling", "program": "dft", "known_error": "In our tests on ten halides of Tl or Pb, HSE06 without spin–orbit coupling missed the measured gap by 0.3 eV on average, either way."}, "notes": ["HSE06's band edges were sought on its k-mesh, at points where the ground state's bands lie at or near their edges, and where its own levels pointed to a narrower gap. So a place that symmetry doesn't fix is usually taken from those bands, and is only rough.", "The change that spin–orbit coupling makes to the gap is from HSE06 made self-consistent with it.", "In our tests on five halides of Tl or Pb, HSE06's gap with the coupling was 0.4 to 1.0 eV narrower than the measured one.", "Coordinates of k are in the reciprocal axes of the conventional cell."], "structure": {"cell": {"a": 6, "c": 7.836}, "sites": [["Tl", "1a", 0, 0, 0], ["Tl", "2d", "1/3", "2/3", 0.2877], ["Pb", "1b", 0, 0, 0.5], ["Zn", "2d", "1/3", "2/3", 0.8476], ["F", "3e", 0.5, 0, 0], ["F", "6i", 0.175, 0.825, 0.7045]], "relaxed_in": "r²SCAN", "starting_structure": "a calculated one from the Alexandria database"}, "values": {"band_gap_eV": 4.93, "gap_type": "direct", "valence_top_at": "near k = (0.34, 0.31, 0.5)", "conduction_bottom_at": "near k = (0.34, 0.31, 0.5)", "least_direct_gap_eV": 4.93, "band_gap_with_spin_orbit_eV": 4.67, "least_direct_gap_with_spin_orbit_eV": 4.67}, "ground_state": {"method": "r²SCAN", "program": "dft", "energy_above_hull_meV_per_atom": 26, "band_gap_eV": 3.92, "band_gap_with_spin_orbit_eV": 3.66, "magnetic_order": "none"}, "run_times": {"this_property": ["HSE06 single point with band energies, 2 runs (15 atoms): 18 s (18 k-points, bands at 2 k-points) and 40 s (36 k-points, bands at 4 k-points) on 16 vCPUs (Intel Xeon).", "HSE06+SOC single point with band energies (15 atoms, 18 k-points, bands at 2 k-points): 4.2 min on 16 vCPUs (Intel Xeon).", "Together these used 83 vCPU-minutes."]}}